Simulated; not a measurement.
{"formula": "PbPdCl4", "space_group": "I-4m2", "property": "refractive index and optical absorption", "method": {"name": "r²SCAN with spin–orbit coupling, by independent particles, with the shift that would give HSE06's gap without the coupling, and without excitons, local fields or phonons", "program": "dft", "known_error": "In our tests it missed 15 measured gaps of compounds of Tl, Pb or Bi by 0.4 eV on average, mostly too low, and eight refractive indices were 4% too high."}, "notes": ["Each transition is smeared by 0.1 eV, which limits how well an onset is placed.", "In our tests on five halides of Tl or Pb, HSE06's gap with the coupling was 0.4 to 1.0 eV narrower than the measured one.", "The remaining notes are on the crystal's structure and ground state.", "In our tests on compounds of Rh, Ir, Pd, Pt or Au with oxygen or a halogen, the gap in r²SCAN+rVV10 was typically 30 to 50% narrower than HSE06's, which may itself be too wide."], "caution": "Some of these results are doubtful; see the notes after them.", "values": {"refractive_index_at_long_wavelengths": 2.09, "electronic_permittivity": 4.37, "refractive_index_at_589_nm": 2.19, "refractive_index_at_589_nm_by_polarisation": {"across c": 2.26, "along c": 2.04}, "birefringence_at_long_wavelengths": 0.204, "birefringence_at_589_nm": 0.223, "abbe_number": null, "onset_of_direct_absorption_at_1_per_μm_eV": 2.93, "onset_above_band_gap_eV": 0.55, "onset_of_direct_absorption_at_10_per_μm_eV": 4.06, "direct_absorption_at_589_nm_per_μm": 0, "efficiency_of_an_ideal_solar_cell_0.5_μm_thick_by_direct_absorption_percent": 4.3}, "structure": {"cell": {"a": 6.789, "c": 7.168}, "sites": [["Pb", "2a", 0, 0, 0], ["Pd", "2c", 0, 0.5, 0.25], ["Cl", "8h", 0.2401, 0.7401, 0.25]], "relaxed_in": "r²SCAN+rVV10", "starting_structure": "a calculated one from the Alexandria database"}, "ground_state": {"method": "r²SCAN+rVV10", "program": "dft", "energy_above_hull_meV_per_atom": 69, "magnetic_order": "none"}, "notes_on_the_results": {"notes": ["Every transition is moved up by 1.22 eV, which without the coupling would make the least direct gap 2.91 eV, as in HSE06. The coupling narrows r²SCAN's least direct gap by 0.05 eV, to 1.64 eV, which the shift makes 2.86 eV. It narrows r²SCAN's band gap by 0.07 eV, and the same change turns the 2.45 eV in HSE06 into 2.39 eV.", "Some polarisation reaches 1 per μm at 2.89 eV, and at 2.99 eV all of them do, a spread of 0.10 eV. By axis, it is first reached at 2.99 eV across c and 2.89 eV along c.", "Up to 10 eV, the mean ε₂, smoothed by 0.1 eV, has peaks of 7.2 at 5.6 eV and 3.0 at 8.4 eV.", "The mean index rises by 0.0924 from 656 to 486 nm, for an Abbe number of 12.9, which doesn't count, since with phonons the crystal would absorb some of that light across its indirect gap.", "Sunlight (AM1.5G) offers 7.7 mA/cm² above the band gap of 2.39 eV, of which a film 500 nm thick on a mirror, with no reflection at its front, absorbs 2.3 by direct transitions. With only the radiative loss of a perfect absorber with that gap, a film's efficiency would be 4.3%. With so indirect a gap a real film also absorbs with a phonon's help, as silicon does, and could be far more efficient.", "Without the coupling, by the same functional and shift, absorption would reach 1 per μm at 3.20 eV, which is 0.75 eV above its band gap of 2.45 eV; the index at 589 nm would be 2.13; a film's efficiency would be 2.2%.", "HSE06's own gap with the coupling is 2.24 eV, where this spectrum takes 2.39."]}, "run_times": {"this_property": ["r²SCAN single point, 2 runs (6 atoms): 10 s (4×4×4 k-mesh) and 16 s (256 k-points) on 4 vCPUs (Intel Xeon).", "r²SCAN single point with band energies, 2 runs (6 atoms, 4×4×4 k-mesh): 17 s (bands at 37 k-points) and 21 s (bands at 59 k-points) on 4 vCPUs (Intel Xeon).", "HSE06 single point with band energies (6 atoms, 5×5×5 k-mesh, bands at 4 k-points): 25 s on 16 vCPUs (Intel Xeon).", "r²SCAN+SOC single point with band energies (6 atoms, 4×4×4 k-mesh, with a search for the band edges over many further k-points): 13 s on 16 vCPUs (Intel Xeon).", "r²SCAN+SOC single point with independent-particle optics (6 atoms, 5×5×5 k-mesh, 25×25×25 k-mesh for the optics, 132 bands): 6.7 min on 16 vCPUs (Intel Xeon).", "r²SCAN single point with independent-particle optics (6 atoms, 5×5×5 k-mesh, 25×25×25 k-mesh for the optics, 66 bands): 65 s on 16 vCPUs (Intel Xeon).", "r²SCAN single point with independent-particle optics (6 atoms, 5×5×5 k-mesh, 66 bands, k·p interpolation between the k-points): 50 s on 4 vCPUs (Intel Xeon).", "Together these used 2.4 vCPU-hours."]}}